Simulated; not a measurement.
{"formula": "YB2C2", "space_group": "P4/mbm", "property": "surface energy and work function", "of": {"face": "(1 0 0)", "terminations": ["Y, with B at 0.73 Å beneath it as cut", "B, with C at 0.14 Å beneath it as cut"]}, "method": {"name": "r²SCAN on a slab", "program": "dft", "known_error": "In our r²SCAN tests, work functions were 0.2 eV too low on average and up to 0.7 (37 faces of 16 crystals), and five elements' mean surface energies within 21% of measurement; compounds' are untested."}, "notes": ["The surface stress is rough: in our test on one face of a metal, it went from 0.8 to 1.9 N/m with the mesh and the thickness.", "The cut breaks 20.9 Y–B (2.74 Å), 20.9 Y–C (2.68 Å), 10.5 B–C (1.60 Å) and 5.2 B–B (2.06 Å) bonds per nm², for the two new faces together.", "The slab's two sides differ, so its energy and stress are their means, and any pair of numbers is in the order of the terminations.", "The slab is bare and stoichiometric. A learned potential (PET-OMat) chose its cut and starting positions, from which r²SCAN relaxed it, with its middle held. A reconstruction may have been missed, and no other thickness was tried."], "structure": {"cell": {"a": 5.336, "c": 3.578}, "sites": [["Y", "2a", 0, 0, 0], ["B", "4h", 0.1366, 0.6366, 0.5], ["C", "4h", 0.338, 0.838, 0.5]], "relaxed_in": "r²SCAN", "starting_structure": "a calculated one from the Materials Project", "slab": {"atoms": 30, "thickness_A": 16.0, "surface_cell": {"a": 3.58, "b": 5.34, "gamma": 90.0}}}, "values": {"mean_surface_energy_J_per_m2": 2.42, "work_function_eV": [2.72, 5.85], "mean_tensile_surface_stress_averaged_over_directions_N_per_m": 0.2, "outer_atoms_move_out_from_slab_middle_A": [{"Y": -0.17}, {"B": -0.23}]}, "ground_state": {"method": "r²SCAN", "program": "dft", "energy_above_hull_meV_per_atom": 0, "magnetic_order": "none"}, "notes_on_the_results": {"notes": ["Another cut of this face gives 2.31 J/m²."]}, "run_times": {"this_property": ["The learned potential PET-OMat, first guess at the structure, which DFT may not use (10 atoms): 9 s on 4 vCPUs (Intel Xeon).", "The learned potential PET-OMat, screening and relaxations of candidate slabs, 3 runs (at most 112 atoms): from 70 s (1 face) to 4.0 min (12 faces) on 16 vCPUs, summing to 8.5 min.", "r²SCAN relaxation in a fixed cell, 6 runs (cell with vacuum): from 18 s (30 atoms, 49 k-points, 5 steps) to 90 s (80 atoms, 24 k-points, 8 steps) on 16 vCPUs (AMD EPYC), summing to 5.3 min.", "r²SCAN single point, 12 runs: from 9 s (10 atoms, 2,299 k-points) to 97 s (80 atoms, 54 k-points, cell with vacuum) on 16 vCPUs (AMD EPYC), summing to 7.8 min.", "Together these used 5.8 vCPU-hours.", "These runs were for 6 cuts of its faces together."]}}